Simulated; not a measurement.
{"formula": "SrAl4O7", "space_group": "C2/c", "property": "point defect", "of": {"defect": "interstitial H"}, "method": {"name": "HSE06 supercell at one k-point, with the atoms held where r²SCAN left them after a search in PBEsol, and corrected for its size", "program": "VASP 6.6.1, with our DFT code for the band gap and the permittivities, and pydefect 0.10.1 for the correction", "known_error": "Hydrogen's levels were 0.09 eV from measured ones on average in eight semiconductors, though in wide gaps it came out deep where a shallow state is also seen."}, "notes": ["Charges from +1 to −1 were calculated, in a supercell of 96 atoms whose images lie 10.6 Å apart. There, at one mean-value k-point, away from Γ, VASP relaxed eleven defect structures with PBEsol, and then, with r²SCAN, the best at each charge that the defect held. A relaxation stops, often at its first step in the second functional, once it is predicted to gain under 4 meV more in the first or 8 meV in the second, and that gain is counted. One that runs out of steps may have up to 50 meV left. The size correction (after Kumagai and Oba) uses a static permittivity of 5.8 to 9.1 by axis.", "Only its likeliest places were calculated, so a lower one may have been missed. Only the nearest neighbours are listed, so longer bonds may be left out.", "The remaining notes are on the crystal's structure and ground state.", "The gap in r²SCAN is typically 20 to 30% too narrow, by our tests."], "caution": "Some of these results are doubtful; see the notes after them.", "values": {"host_band_gap_eV": 5.55, "stable_charges": [1, -1], "transition_levels": [{"charges": "+1/-1", "above_valence_band_eV": 3.95, "below_conduction_band_eV": 1.6}]}, "structure": {"cell": {"a": 13.059, "b": 9.03, "c": 5.549, "beta": 106.18}, "sites": [["Sr", "4e", 0, 0.1894, 0.25], ["Al", "8f", 0.1215, 0.4402, 0.7654], ["Al", "8f", 0.1685, 0.0867, 0.7942], ["O", "4e", 0, 0.475, 0.25], ["O", "8f", 0.119, 0.0377, 0.045], ["O", "8f", 0.1249, 0.259, 0.6704], ["O", "8f", 0.1903, 0.445, 0.0971]], "relaxed_in": "r²SCAN", "starting_structure": "a measured one from the Crystallography Open Database"}, "ground_state": {"method": "r²SCAN", "program": "our DFT code", "energy_above_hull_meV_per_atom": 13, "magnetic_order": "none"}, "notes_on_the_results": {"notes": ["VASP then ran HSE06 on three of the defect's structures and on the perfect cell, with the atoms held. Those are the states that were stable in r²SCAN or might become so, and the hybrid hasn't tested any other charge. The valence-band top is the perfect cell's highest level, moved by r²SCAN's step from its k-point to the true top, and the gap of 5.5 eV is HSE06's by our DFT code.", "As the Fermi level rises through the gap, the defect's charge goes from +1 to −1. (+1/−1) lies 3.95 eV above the valence-band top and 1.60 eV below the conduction-band bottom. It takes more than one electron at once (negative U), and there the charge 0 lies 0.95 eV higher.", "Counting from the valence-band top, the study from r²SCAN's energies, in the same gap, has (+1/−1) at 3.86 eV.", "At a charge of +1, it has 2 O at 1.17 to 1.25 Å. At a charge of −1, it has 2 Al at 1.76 to 1.90 Å.", "HSE06 often makes so wide a gap too narrow, by a few tenths of an eV or, in the widest, by over 2 eV, so levels may lie further from one edge or both than is given, and one just inside the true gap may be missed."]}, "run_times": {"this_property": ["Our DFT code, r²SCAN single point (24 atoms, 32 k-points): 7 s on 4 vCPUs (AMD EPYC 9R45).", "Our DFT code, HSE06 single point (24 atoms, 24 k-points): 47 s on 16 vCPUs (AMD EPYC).", "Our DFT code, r²SCAN single point with band energies (24 atoms, 60 k-points, bands at 4 k-points): 12 s on 4 vCPUs (AMD EPYC).", "Our DFT code, r²SCAN DFPT Γ-point phonons, permittivity and Born charges with their ground state (24 atoms, 32 k-points, further k-points of its own for the field's response): 2.1 min on 4 vCPUs (Intel Xeon 6975P-C).", "pydefect, finite-size charge corrections, 13 runs: 2 to 3 s each on 4 vCPUs, summing to 32 s.", "Its runs, timed or not, include those on the perfect crystal, and the semilocal search for the defect's structures."]}}